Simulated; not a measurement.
{"formula": "C32H28Br2N8O2", "space_group": "P-1", "property": "orbital make-up of the electronic states", "method": {"name": "r²SCAN+rVV10, with Löwdin's projections of the states", "program": "our DFT code", "known_error": "In our tests on 61 crystals, our DFT code and VASP agreed within 0.05 eV on a centre and 1 point on a share nine times in ten, but another choice of orbitals often changes a share by 10 to 60% of itself, and typically moves a centre by 0.1 eV, or by 0.3 for an early metal's d and 0.7 for a metal's p."}, "notes": ["Our DFT code projects the states on free atoms' orbitals, made orthogonal by Löwdin's method, and our own script averages over energy, so counts and shares are approximate.", "A shell's centre is the mean energy of the middle 80% of its filled states, over all its element's atoms, and its marks are the means around their 10% and 90% points. Its count includes its share of the bonds, so a formally empty shell has one too.", "What a shell has below the lowest energy that is counted, as in the 2s bands of N, O and F, is left out, so its count can be short.", "Energies are from the valence-band top, and states are counted down to −12 eV. A shell may have gaps between its marks, so its centre is a mean and needn't be a level. Weight in a distant band can pull a mark far out, and the centre too.", "The shares of the highest filled and the lowest empty state are means over any states that are degenerate with them. Those within 0.3 eV can differ, since a flatter band nearby can outweigh that state.", "The rest of the states lies in shells that aren't named, such as most elements' outer s, or in no orbital, as between the atoms.", "These states are calculated without spin–orbit coupling, which would split Br 4p.", "The remaining notes are on the crystal's structure and ground state.", "In a crystal of molecules, the gap in r²SCAN+rVV10 was typically 35 to 45% narrower than by G₀W₀ in our tests."], "values": {"filled_shells": {"C 2p": {"electrons_per_atom": 2.8, "centre_eV": -4.89, "lower_mark_eV": -9.5, "upper_mark_eV": -0.9}, "H 1s": {"electrons_per_atom": 0.6, "centre_eV": -5.65, "lower_mark_eV": -9.4, "upper_mark_eV": -3.2}, "O 2p": {"electrons_per_atom": 4.5, "centre_eV": -4.45, "lower_mark_eV": -8.6, "upper_mark_eV": -0.6}, "N 2p": {"electrons_per_atom": 3.3, "centre_eV": -4.12, "lower_mark_eV": -8.8, "upper_mark_eV": -1.2}, "Br 4p": {"electrons_per_atom": 5.0, "centre_eV": -2.42, "lower_mark_eV": -5.5, "upper_mark_eV": -1.0}}, "shares_within_0.3_eV_of_the_valence_band_top_percent": {"C 2p": 69, "N 2p": 11, "O 2p": 10, "Br 4p": 7, "H 1s": 2, "the rest": 1}, "shares_within_0.3_eV_of_the_conduction_band_bottom_percent": {"N 2p": 44, "C 2p": 42, "O 2p": 9, "Br 4p": 1, "the rest": 3}, "shares_of_the_highest_filled_state_percent": {"C 2p": 62, "N 2p": 14, "O 2p": 14, "Br 4p": 7, "H 1s": 2, "the rest": 1}, "shares_of_the_lowest_empty_state_percent": {"N 2p": 47, "C 2p": 39, "O 2p": 10, "the rest": 3}}, "structure": {"cell": {"a": 6.91, "b": 10.367, "c": 11.199, "alpha": 76.49, "beta": 75.84, "gamma": 84.13}, "sites": [["C", "2i", 0.0096, 0.084, 0.1526], ["C", "2i", 0.0462, 0.0961, 0.6532], ["C", "2i", 0.0499, 0.84, 0.9532], ["C", "2i", 0.0694, 0.5164, 0.8689], ["C", "2i", 0.1111, 0.0138, 0.7632], ["C", "2i", 0.133, 0.4644, 0.078], ["C", "2i", 0.1266, 0.9373, 0.3797], ["C", "2i", 0.1358, 0.5338, 0.7273], ["C", "2i", 0.202, 0.4808, 0.9482], ["C", "2i", 0.2327, 0.8619, 0.9735], ["C", "2i", 0.2962, 0.0322, 0.7851], ["C", "2i", 0.3508, 0.5672, 0.3859], ["C", "2i", 0.3573, 0.9566, 0.8898], ["C", "2i", 0.4283, 0.7502, 0.672], ["C", "2i", 0.4527, 0.4031, 0.6538], ["C", "2i", 0.4837, 0.6122, 0.6579], ["H", "2i", 0.0446, 0.2353, 0.9818], ["H", "2i", 0.0653, 0.4618, 0.696], ["H", "2i", 0.0868, 0.6324, 0.6811], ["H", "2i", 0.1522, 0.1011, 0.1694], ["H", "2i", 0.1715, 0.3424, 0.4435], ["H", "2i", 0.2379, 0.4369, 0.1389], ["H", "2i", 0.223, 0.6292, 0.4187], ["H", "2i", 0.3602, 0.4647, 0.9091], ["H", "2i", 0.3441, 0.8028, 0.6026], ["H", "2i", 0.3356, 0.7525, 0.7657], ["H", "2i", 0.3957, 0.1025, 0.7176], ["H", "2i", 0.3752, 0.316, 0.6594], ["H", "2i", 0.4383, 0.1953, 0.3431], ["H", "2i", 0.5017, 0.9707, 0.905], ["O", "2i", 0.0689, 0.2667, 0.4888], ["N", "2i", 0.1438, 0.1992, 0.5869], ["N", "2i", 0.2656, 0.9634, 0.408], ["N", "2i", 0.3333, 0.4372, 0.3821], ["N", "2i", 0.3499, 0.5175, 0.681], ["Br", "2i", 0.3174, 0.7599, 0.1179]], "relaxed_in": "r²SCAN+rVV10", "starting_structure": "a measured one from the Crystallography Open Database"}, "ground_state": {"method": "r²SCAN+rVV10", "program": "our DFT code", "energy_above_hull_meV_per_atom": 305, "magnetic_order": "none"}, "run_times": {"this_property": ["Our DFT code, r²SCAN+rVV10 single point with density of states (72 atoms, 36 k-points, 324-point k-mesh for the density of states): 3.5 min on 16 vCPUs (AMD EPYC)."]}}